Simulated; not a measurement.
{"formula": "SrPd9Ge3", "space_group": "C2/m", "property": "Bader charges", "method": {"name": "r²SCAN, with Bader's analysis of the density", "program": "our DFT code", "known_error": "In our tests on over 100 crystals, our DFT code's and VASP's mean charges of an element differed by 0.01 e in the median, and by about 0.3 e at most, in perchlorates, where our DFT code's match a calculation with all the electrons."}, "notes": ["Sites are numbered by element in the order of the structure's list, and are given only where an element's atoms differ by 0.05 e or more.", "A Bader charge is not an oxidation state: in a salt it's usually smaller, and in an alloy it also counts how the atoms share the space.", "Our own script averages the atoms' charges, and gives any maximum of the density on a bond between two like atoms of a non-metal or metalloid to those atoms.", "Electrons between the atoms, as in an electride, count as an atom's unless the density has a maximum there."], "structure": {"cell": {"a": 5.304, "b": 13.135, "c": 6.481, "beta": 109.15}, "sites": [["Sr", "2a", 0, 0, 0], ["Pd", "2c", 0, 0, 0.5], ["Pd", "8j", 0.0848, 0.3873, 0.2278], ["Pd", "8j", 0.1273, 0.1814, 0.3287], ["Ge", "2d", 0, 0.5, 0.5], ["Ge", "4e", 0.25, 0.25, 0]], "relaxed_in": "r²SCAN", "starting_structure": "a calculated one from the Alexandria database"}, "values": {"mean_charges_e": {"Sr": 1.41, "Pd": -0.28, "Ge": 0.36}, "charges_of_unlike_sites_e": {"Pd1": -0.33, "Pd2": -0.32, "Pd3": -0.22}, "mean_basin_volumes_Å3": {"Sr": 16.7, "Pd": 17.3, "Ge": 13.6}}, "ground_state": {"method": "r²SCAN", "program": "our DFT code", "energy_above_hull_meV_per_atom": 88, "magnetic_order": "none"}, "run_times": {"this_property": ["Our DFT code, r²SCAN single point with Bader charges (13 atoms, 450 k-points): 45 s on 16 vCPUs (Intel Xeon)."]}}